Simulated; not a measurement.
{"formula": "La6BiSb2As3", "space_group": "C2/m", "property": "Bader charges", "method": {"name": "r²SCAN+rVV10, with Bader's analysis of the density", "program": "our DFT code", "known_error": "In our tests on over 100 crystals, our DFT code's and VASP's mean charges of an element differed by 0.01 e in the median, and by about 0.3 e at most, in perchlorates, where our DFT code's match a calculation with all the electrons."}, "notes": ["A Bader charge is not an oxidation state: in a salt it's usually smaller, and in an alloy it also counts how the atoms share the space.", "Our own script averages the atoms' charges, and gives any maximum of the density on a bond between two like atoms of a non-metal or metalloid to those atoms.", "Electrons between the atoms, as in an electride, count as an atom's unless the density has a maximum there.", "The values leave out spin–orbit coupling."], "structure": {"cell": {"a": 19.654, "b": 4.49, "c": 9.029, "beta": 103.65}, "sites": [["La", "4i", 0.1638, 0, 0.5913], ["La", "4i", 0.1711, 0, 0.076], ["La", "4i", 0.4967, 0, 0.2613], ["Bi", "2a", 0, 0, 0], ["Sb", "4i", 0.3334, 0, 0.6666], ["As", "2c", 0, 0, 0.5], ["As", "4i", 0.3334, 0, 0.1669]], "relaxed_in": "r²SCAN+rVV10", "starting_structure": "a calculated one from the Alexandria database"}, "values": {"mean_charges_e": {"La": 1.63, "Bi": -1.49, "Sb": -1.58, "As": -1.7}, "mean_basin_volumes_Å3": {"La": 23.9, "Bi": 44.7, "Sb": 43.7, "As": 37.2}}, "ground_state": {"method": "r²SCAN+rVV10", "program": "our DFT code", "energy_above_hull_meV_per_atom": 19, "magnetic_order": "none"}, "notes_on_the_results": {"notes": ["The remaining notes are on the crystal's structure and ground state.", "Spin–orbit coupling takes the ground state's density of states at the Fermi level from 0.07 to 0.10 per eV per atom."]}, "run_times": {"this_property": ["Our DFT code, r²SCAN+rVV10 single point with Bader charges (12 atoms, 270 k-points): 31 s on 16 vCPUs (AMD EPYC)."]}}